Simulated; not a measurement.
{"property": "capture of carriers at a defect's level", "host": "zinc-blende GaP", "formula": "GaP", "space_group": "F-43m", "defect": "Au on a site of Ga", "symbol": "Au_Ga", "level": "(0/-1)", "series": ["Capture at the levels of Au_Ga in zinc-blende GaP", "Capture at the (0/-1) level of Au_Ga in zinc-blende GaP, alone and with a neighbouring defect", "Capture at the (0/-1) level of defects on a site of Ga in zinc-blende GaP", "Capture at the (0/-1) level of Au on a cation's site, in several hosts"], "method": "Every value is calculated by DFT, and not measured, in our plane-wave PAW DFT code. Each is under its method's name: the screened hybrid HSE06; DD-r²SCAN, which is r²SCAN with a share of 1/ε∞ = 0.107 of unscreened exact exchange; the middle-range hybrid HISS; or plain r²SCAN, whose gap is too narrow. The cell has 216 sites, on r²SCAN's lattice, with one mean-value k-point and smooth cutoffs centred on 330 eV (HSE06 and HISS) and 420 eV (DD-r²SCAN and r²SCAN). Each charge's start came from a search of many sites, shapes and spins in r²SCAN and HSE06. HSE06 relaxed those starts. To find two states that a downhill path joins, one charge's structure is then given the other charge and relaxed. Each method relaxed both states at those spins, and followed each along the line through the minima, with closed shells kept unpolarised. Lower electronic states were searched for at both minima's structures, and not at the other points. The points take a looser SCF tolerance than the default, which moved a test's energy by under 0.2 meV. Where the carrier leaves its orbital on the defect, the difference of the two curves is extended as a straight line. Levels have Kumagai and Oba's correction (Phys. Rev. B 89, 195205), and count from that method's own band edges. The ions beyond the cell are added, as a second vibration that a point charge displaces, to the relaxation energies, Huang–Rhys factors, light, barriers and cross-sections. Cross-sections follow Alkauskas, Yan and Van de Walle (Phys. Rev. B 90, 075202), on each method's anharmonic curves. All take HSE06's electron–phonon coupling with the bands within 26 meV of the edge, uncorrected for the cell's charge, and a point charge's Sommerfeld factor at HSE06's harmonic mean mass. That analysis is by our own code. There is no spin–orbit coupling, dispersion term, vibrational entropy or narrowing of the gap by vibrations.", "lab_check": {"result": "This kind missed most of the marks that were set before it was compared with measurements. Only its levels passed. The figures are HSE06's, mostly for Si, Ge and GaN, and no gate oxide or silicon nitride was checked.", "levels": "Passed in HSE06 and DD-r²SCAN, and missed in the other two. 55 of 57 were found, and missed by 0.13 eV on average (10% of the gap), and by up to 0.67. DD-r²SCAN's missed by 0.13, HISS's by 0.18 and r²SCAN's by 0.28. Differences within a host missed by 0.14 eV, which is 90% of their mean size, though those over 0.2 eV had the right sign in 93% of pairs. The only three in oxides (Ga₂O₃ and ZnO) were all about 0.4 eV too shallow (34 to 71% of their depth). HSE06's gaps of GaN and AlN are 8% too narrow, and the other hybrids' 5 to 16% too wide. Oxides' gaps may be further off.", "relaxation_energies": "Missed. 20 were too large by 0.17 eV on average (53% of the measured mean), as an offset and not a factor, and the other hybrids' were larger still. In GaN about 0.07 eV of that comes from how the measured ones are defined. Changes within a host were good to 28%, and those over 0.1 eV had the right sign in 96% of pairs. Ten phonon energies were 37% too low, largely as they leave out the ions beyond the cell.", "light": "Missed. All 16 energies were too low, by 0.45 eV on average (17%; DD-r²SCAN's missed by 12% and HISS's by 11%) and by up to 1.3 in ZnO, though changes over 0.2 eV within a host all had the right sign. Ten widths in GaN were within 11% on average, but their order was unreliable.", "cross_sections": "Missed badly. 30 of 44 got a value. The 16 that release under three times their relaxation energy were off by a median factor of 10, and by up to 10⁵. The other 14 were off by a median factor of about 6,000, and by up to 10¹⁰ or more, nearly all too low, as were all 7 at attractive centres.", "barriers": "Missed. The cross-sections' own had a value for only 11, which missed by 0.02 eV on average, or as much as their size. Of the 16 classical barriers on the curves, 8 were under 0.1 eV, and the rest were 0.12 to 2.3 eV. So a high barrier or a small cross-section here doesn't show that the real capture is slow."}, "known_error": "A random sample, of 69 levels of 25 defects, was repeated in HSE06 in a cell about twice as large, at one k-point. In gaps over 2 eV the levels moved by 0.3% of the gap on average, the relaxation energies by 1.5% of their mean and the barriers by 5% of theirs. In narrower gaps those were 1.3%, 7% and 27%, the last mostly in a few cases. Cross-sections typically moved under twofold, but at worst by over 10⁵ (in Ge). By the later, fuller set of those repeats, about one in nine distances between the minima, and one in seven Huang–Rhys factors, moved by 10% or more. Searching 26 crossings in all coordinates changed their barriers by about 20% of their mean, and lowered 5 by over 0.1 eV. In a small cell, VASP's HSE06 repeated 172 sums of the two relaxation energies to 0.3% of their mean in the wider gaps, and to 0.5% in the narrower. In one more it ended in another electronic state, and was 55% higher. A barrier that rests on an extended curve is rough. Searching 47 defects again, with three times the random moves, found a state that was over 0.1 eV lower at 5 of their 154 stable charges (3%), all in oxides.", "definitions": "Q is the mass-weighted distance along the straight line from the higher charge's minimum (x = 0) to the lower's (x = 1). A charge's relaxation energy is its energy at the other's structure above its own minimum. Its phonon energy is from the cell's curvature along Q about that minimum, and its Huang–Rhys factor counts the phonons in its relaxation. A barrier on the curves is the least classical energy at which the two states meet, with the carrier at its band's edge. Tunnelling or a crossing off the line can make a real activation energy far lower, and a repulsive centre's field adds to it. Marcus's is (released − λ)²/4λ, for the mean relaxation energy λ, where the two are within twofold. A capture is inverted if it releases more than the final charge's relaxation energy. Light's energies are vertical ones, between the level and that band's edge. They're given where they lie in the gap and both charges keep the carrier on the defect, and don't show that it glows. A width is at half height, for a Gaussian. It takes one vibration along the line for all those in the cell, and so is narrower than they would give wherever soft and stiff ones both take part. A cross-section is for direct capture by many phonons alone, into one final structure, and is the coefficient over √(3kT/m), with the density-of-states mass. It leaves out capture through excited or hydrogen-like states, other vibrations, Auger capture and light, so a real one can be far larger. The carrier is taken to be in its band, though many oxides trap holes by themselves. A host's atom between the sites, with an empty site beside it, has sometimes just swung aside by about 1 Å, with its bonds whole. A small v is a vacancy.", "notes_with_values_in_HSE06_unless_they_name_another_method": ["Some of these results are doubtful; see the notes after them."], "band_gap_eV": {"HSE06": 2.26, "DD-r²SCAN": 2.35, "HISS": 2.54, "r²SCAN": 1.85}, "level_above_valence_band_eV": {"HSE06": 0.57, "DD-r²SCAN": 0.63, "HISS": 0.69, "r²SCAN": 0.44}, "distance_between_the_minima_u½Å": {"HSE06": 2.34, "DD-r²SCAN": 2.25, "HISS": 2.41, "r²SCAN": 2.05}, "longest_move_of_an_atom_Å": {"HSE06": 0.1, "DD-r²SCAN": 0.1, "HISS": 0.11, "r²SCAN": 0.09}, "part_of_each_relaxation_energy_from_ions_beyond_the_cell_eV": 0.02, "states": [{"charge": 0, "net_spin_μB": 2, "structure_in_HSE06": "One Au lies on a 4-fold site of Ga, with 4 P at 2.38 to 2.43 Å.", "relaxation_energy_eV": {"HSE06": 0.15, "DD-r²SCAN": 0.14, "HISS": 0.17, "r²SCAN": 0.11}, "phonon_energy_meV": {"HSE06": 14, "DD-r²SCAN": 14, "HISS": 14, "r²SCAN": 14}, "Huang_Rhys_factor": {"HSE06": 9.4, "DD-r²SCAN": 8.8, "HISS": 11.0, "r²SCAN": 7.2}}, {"charge": -1, "net_spin_μB": 1, "structure_in_HSE06": "One Au lies on a 4-fold site of Ga, with 4 P at 2.40 to 2.43 Å.", "relaxation_energy_eV": {"HSE06": 0.15, "DD-r²SCAN": 0.14, "HISS": 0.17, "r²SCAN": 0.12}, "phonon_energy_meV": {"HSE06": 14, "DD-r²SCAN": 14, "HISS": 15, "r²SCAN": 14}, "Huang_Rhys_factor": {"HSE06": 9.3, "DD-r²SCAN": 8.9, "HISS": 10.0, "r²SCAN": 7.3}}], "electron_capture": {"reaction": "Au_Ga(0) + e⁻ → Au_Ga(-1)", "centre": "neutral", "energy_released_eV": {"HSE06": 1.69, "DD-r²SCAN": 1.72, "HISS": 1.85, "r²SCAN": 1.41}, "barrier_rests_on_an_extended_curve_in": "HSE06, DD-r²SCAN, HISS and r²SCAN", "barrier_on_the_curves_eV": {"HSE06": "over 2.5", "DD-r²SCAN": "over 2.5", "HISS": "over 2.5", "r²SCAN": "over 2.5"}, "Marcus's_barrier_eV": {"HSE06": "over 2.5", "DD-r²SCAN": "over 2.5", "HISS": "over 2.5", "r²SCAN": "over 2.5"}, "emitted_light_eV": {"HSE06": 1.54, "DD-r²SCAN": 1.58, "HISS": 1.68, "r²SCAN": 1.29}, "its_width_at_0_K_eV": {"HSE06": 0.12, "DD-r²SCAN": 0.12, "HISS": 0.13, "r²SCAN": 0.12}, "absorbed_light_that_frees_the_carrier_eV": {"HSE06": 1.83, "DD-r²SCAN": 1.86, "HISS": 2.02, "r²SCAN": 1.52}, "doubts_on_the_cross_section": "In HSE06 the capture releases over three times its relaxation energy, where one vibration gives far too little, and other routes usually take over.", "direct_multiphonon_cross_section_at_300_K_cm²": {"HSE06": "under 1e-24", "DD-r²SCAN": "under 1e-24", "HISS": "under 1e-24", "r²SCAN": "under 1e-24"}, "in_HSE06": {"coupling_eV_per_u½Å": 0.0013, "coupling_taken_at": "Au_Ga(-1)", "Sommerfeld_factor_at_300_K": 1.0}}, "hole_capture": {"reaction": "Au_Ga(-1) + h⁺ → Au_Ga(0)", "centre": "attractive", "energy_released_eV": {"HSE06": 0.57, "DD-r²SCAN": 0.63, "HISS": 0.69, "r²SCAN": 0.44}, "barrier_rests_on_an_extended_curve_in": "HSE06, DD-r²SCAN, HISS and r²SCAN", "barrier_on_the_curves_eV": {"HSE06": 0.32, "DD-r²SCAN": 0.46, "HISS": 0.42, "r²SCAN": 0.25}, "Marcus's_barrier_eV": {"HSE06": 0.31, "DD-r²SCAN": 0.43, "HISS": 0.4, "r²SCAN": 0.22}, "emitted_light_eV": {"HSE06": 0.43, "DD-r²SCAN": 0.49, "HISS": 0.52, "r²SCAN": 0.32}, "its_width_at_0_K_eV": {"HSE06": 0.13, "DD-r²SCAN": 0.12, "HISS": 0.14, "r²SCAN": 0.11}, "absorbed_light_that_frees_the_carrier_eV": {"HSE06": 0.72, "DD-r²SCAN": 0.78, "HISS": 0.86, "r²SCAN": 0.56}, "doubts_on_the_cross_section": "In HSE06 the capture releases over three times its relaxation energy, where one vibration gives far too little, and other routes usually take over. An attractive centre often captures much faster through its hydrogen-like states.", "direct_multiphonon_cross_section_at_300_K_cm²": {"HSE06": 4.6e-17, "DD-r²SCAN": 2.1e-18, "HISS": 3.4e-18, "r²SCAN": 4.4e-16}, "its_range_among_the_hybrids_in_decades": 1.3, "in_HSE06": {"coupling_eV_per_u½Å": 0.018, "coupling_taken_at": "Au_Ga(0)", "Sommerfeld_factor_at_300_K": 6.8, "coefficient_at_300_K_cm³_per_s": 6.6e-10, "cross_section_cm²": {"150 K": 2.9e-18, "450 K": 2.9e-16}, "its_activation_energy_near_300_K_eV": 0.12}}, "agreement_between_methods": {"the_level_lies": {"in the gap's lower half": "HSE06, DD-r²SCAN, HISS and r²SCAN"}, "the_lower_barrier_on_the_curves_is": {"the hole's": "HSE06, DD-r²SCAN, HISS and r²SCAN"}, "the_electron's_capture_is": {"inverted": "HSE06, DD-r²SCAN, HISS and r²SCAN"}, "the_hole's_capture_is": {"inverted": "HSE06, DD-r²SCAN, HISS and r²SCAN"}, "range_of_λ_among_the_hybrids_as_percent_of_its_mean": 19}, "atoms_in_HSE06": {"orbital_that_takes_the_carrier": "By Löwdin's projections at x = 0.5 and one k-point, which can make like atoms differ, it has 22% on P4 (mostly p), 22% on P2 (mostly p) and 15% on Au1 (mostly d), and 10% on the half of the atoms that is furthest from the defect.", "bonds_and_near_distances_that_change_most_Å_from_0_to_-1": ["Ga1–P2 2.365 → 2.312", "Ga2–P4 2.365 → 2.312", "P4–Au1 2.428 → 2.397", "P1–Au1 2.378 → 2.407", "P2–Au1 2.425 → 2.398", "P5–Ga3 2.366 → 2.345"], "columns": "atom | place at x = 0, in Å from the defect's middle | move to x = 1, in Å | moments at x = 0 and 1, in μB | Bader charges likewise", "nearest_atoms": ["Au1 | 0.00 0.00 0.00 | 0.10 -0.01 0.02 | 0.41 0.24 | -0.17 -0.20", "P1 | -1.37 1.38 -1.37 | 0.02 -0.04 0.03 | 0.04 0.02 | -0.79 -0.80", "P2 | 1.46 -1.46 -1.27 | -0.05 -0.05 -0.05 | 0.25 0.07 | -0.68 -0.76", "P3 | -1.28 -1.46 1.46 | 0.01 0.03 -0.03 | 0.26 0.25 | -0.68 -0.66", "P4 | 1.46 1.28 1.46 | -0.05 0.05 0.05 | 0.26 0.07 | -0.68 -0.76", "Ga1 | 0.05 -2.77 -2.65 | 0.03 -0.04 -0.04 | 0.03 0.00 | 0.96 0.97", "Ga2 | 0.05 2.65 2.77 | 0.03 0.04 0.04 | 0.03 0.00 | 0.96 0.97", "P5 | 1.42 4.03 4.14 | 0.00 0.04 0.04 | 0.04 0.00 | -0.96 -0.97", "Ga3 | 0.06 5.39 5.51 | 0.00 0.02 0.02 | 0.01 0.00 | 0.97 0.96"]}, "curves_in_HSE06": {"columns": "x | Q in u½Å | the cell's energy in eV above its own minimum, of Au_Ga(0) | of Au_Ga(-1). Brackets mark a point that the curve leaves out, as one charge's electrons are changing their state there or before it, and a dash one that wasn't obtained.", "points": ["-4.82 | -11.26 | 2.578 | –", "-3.45 | -8.07 | 1.382 | –", "-2.21 | -5.17 | 0.589 | –", "-1.06 | -2.48 | 0.138 | (0.307)", "0.00 | 0.00 | 0.000 | 0.122", "0.25 | 0.58 | 0.008 | 0.069", "0.50 | 1.17 | 0.031 | 0.031", "0.75 | 1.75 | 0.070 | 0.008", "1.00 | 2.34 | 0.124 | 0.000", "2.06 | 4.82 | (0.385) | 0.144", "3.16 | 7.39 | – | 0.608", "4.26 | 9.95 | – | 1.409", "5.38 | 12.58 | – | 2.608"]}, "repeats": {"HSE06_in_64_sites_at_one_k_point": {"level_above_valence_band_eV": 0.67, "distance_u½Å": 1.82, "relaxation_energies_eV": [0.14, 0.14], "barriers_eV": {"electron": "over 2.5", "hole": 0.58}, "sum_of_that_cell's_own_two_relaxation_energies_at_those_structures_eV": {"HSE06 in our DFT code": 0.203, "HSE06 in VASP 6.6.1, at 600 eV": 0.208, "the RPA on HSE06's orbitals, in our DFT code, for which one k-point is rough, above all in a narrow gap": 0.167}}, "HSE06_in_512_sites_at_one_k_point": {"level_above_valence_band_eV": 0.55, "distance_u½Å": 2.51, "relaxation_energies_eV": [0.15, 0.15], "barriers_eV": {"electron": "over 2.5"}, "cross_sections_at_300_K_cm²": {"electron": "under 1e-24", "hole": 1.1e-16}}}, "host_crystal": {"primitive_cell_Å": ["2.7260 -2.7260 0.0000", "-2.7260 0.0000 -2.7260", "2.7260 2.7260 0.0000"], "supercell_matrix": [[-3, -6, -3], [-3, 0, 3], [-3, 0, -3]], "nearest_image_Å": 16.4, "means_over_directions_in_r²SCAN": {"optical_permittivity": 9.38, "static_permittivity": 11.4, "mean_longitudinal_optical_phonon_meV": 49}, "masses_of_one_band_and_valley_in_HSE06": {"electron": {"density_of_states": 0.38, "harmonic_mean": 0.3}, "hole": {"density_of_states": 0.66, "harmonic_mean": 0.23}}}, "notes_on_the_results": {"notes_with_values_in_HSE06_unless_they_name_another_method": ["In the search for starts Au_Ga(0) had another spin within 0.1 eV, so its spin is undecided.", "In this host bonds that should be equal can come out slightly unequal. "]}, "run_times": ["HSE06 relaxation and search for lower electronic states in our DFT code, 3 runs (216 atoms): 34 to 47 s each on one H200.", "HSE06 in our DFT code: both charges' relaxations, the points of both curves, and the searches for lower electronic states, 3 runs (64 to 512 atoms): 74 to 2,296 s each on one H200.", "HSE06 relaxation of the perfect supercell, and band edges in the primitive cell, in our DFT code, 3 runs (64 to 512 atoms): 9 to 36 s each on one H200.", "HSE06 electron–phonon couplings with the band edges in our DFT code, 2 runs (216 to 512 atoms): 359 to 2,370 s each on one H200.", "DD-r²SCAN in our DFT code: both charges' relaxations, the points of both curves, and the searches for lower electronic states (216 atoms): 534 s on one H200.", "DD-r²SCAN relaxation of the perfect supercell, and band edges in the primitive cell, in our DFT code (216 atoms): 14 s on one H200.", "HISS in our DFT code: both charges' relaxations, the points of both curves, and the searches for lower electronic states (216 atoms): 466 s on one H200.", "HISS relaxation of the perfect supercell, and band edges in the primitive cell, in our DFT code (216 atoms): 50 s on one H200.", "r²SCAN in our DFT code: both charges' relaxations, the points of both curves, and the searches for lower electronic states (216 atoms): 2,570 s on 32 vCPUs (AMD EPYC).", "r²SCAN relaxation of the perfect supercell, and band edges in the primitive cell, in our DFT code (216 atoms): 59 s on 32 vCPUs (Intel Xeon).", "two points in the RPA on HSE06's orbitals in our DFT code, in the small cell, 2 runs (64 atoms): 245 to 276 s each on one H200."]}